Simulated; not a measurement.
{"material": "amorphous Al oxynitride with 39% N", "nominal_atomic_percent": {"Al": 44.34, "N": 21.71, "O": 33.95}, "how_its_cells_were_made": "The learned potential PET-MAD-S 1.6 cooled 6 melts of about 97 atoms (starting temperature 3400 to 3900 K) at 75 to 86 K/ps, with its pressure corrected to DFT's, to 45% of their starting temperature, and then to 300 K in a few ps. VASP, in r²SCAN+rVV10 without spin, then relaxed each glass's atoms and volume at 0 K. Springs kept the hot anions from pairing. So fast a quench leaves more disorder than a real glass has, and the composition may really crystallise or unmix.", "cell": "Number 6 of 6. One cell's values scatter about the glass's.", "atoms_in_the_cell": {"Al": 43, "N": 21, "O": 33}, "structure": {"method": "A learned potential's quench, last relaxed in r²SCAN+rVV10 by our DFT code.", "cubic_cell_side_angstrom": 10.23, "positions_angstrom": {"Al": [[5.46, 8.79, 1.49], [5.83, 2.38, 5.52], [6.72, 9.67, 6.41], [1.02, 8.38, 7.71], [8.91, 5.45, 3.22], [0.37, 5.9, 0.61], [0.11, 8.17, 2.51], [7.89, 0.42, 0.93], [2.88, 6.45, 8.97], [1.86, 3.83, 9.21], [3.7, 0.23, 9.6], [8.19, 2.37, 3.36], [5.78, 6.69, 7.52], [2.96, 6.93, 1.9], [4.61, 3.2, 0.45], [4.71, 1.69, 7.73], [10.0, 2.59, 6.22], [2.71, 9.99, 2.23], [9.61, 2.84, 9.07], [8.46, 7.82, 0.69], [3.83, 8.88, 7.12], [1.97, 9.01, 4.54], [8.92, 0.14, 8.09], [1.62, 0.93, 7.56], [10.2, 3.22, 1.48], [0.51, 0.16, 0.05], [5.48, 1.53, 2.5], [7.34, 3.61, 0.74], [7.9, 9.42, 3.39], [3.7, 6.66, 4.93], [6.45, 8.84, 9.15], [8.15, 6.02, 8.93], [1.02, 1.82, 4.04], [7.95, 4.1, 7.38], [6.73, 5.4, 5.51], [3.95, 4.85, 7.22], [2.53, 3.3, 2.13], [0.75, 5.55, 6.54], [3.11, 2.41, 5.47], [1.66, 5.09, 3.91], [5.52, 6.07, 0.14], [4.73, 9.82, 4.35], [9.61, 8.4, 5.72]], "N": [[7.44, 5.89, 7.22], [4.98, 5.9, 5.96], [8.61, 3.75, 2.2], [9.41, 8.64, 3.99], [8.11, 3.98, 9.23], [6.97, 7.14, 9.84], [2.13, 5.05, 7.91], [9.5, 6.64, 1.89], [3.67, 8.56, 5.19], [0.45, 9.97, 8.48], [5.79, 4.46, 0.84], [7.81, 10.0, 9.42], [7.24, 8.94, 1.74], [4.58, 10.04, 2.53], [1.98, 8.3, 2.71], [4.62, 5.85, 8.74], [1.43, 1.87, 5.97], [4.34, 3.13, 6.64], [3.4, 0.39, 7.76], [5.7, 8.57, 7.44], [2.67, 8.0, 8.16]], "O": [[6.67, 1.83, 1.14], [5.01, 9.4, 10.08], [2.15, 5.92, 5.47], [9.61, 1.67, 0.29], [1.12, 2.12, 2.23], [1.19, 2.31, 8.68], [9.04, 1.87, 7.56], [2.31, 0.19, 0.53], [1.22, 4.62, 2.18], [4.61, 7.22, 1.31], [7.08, 3.61, 5.93], [9.77, 4.19, 6.95], [8.44, 0.77, 2.68], [2.09, 6.46, 0.39], [10.19, 7.13, 6.88], [4.38, 1.28, 4.87], [1.02, 9.16, 6.01], [6.48, 2.21, 3.84], [4.58, 1.87, 9.49], [2.91, 3.7, 0.36], [4.11, 2.49, 2.06], [6.18, 1.12, 6.82], [7.44, 5.83, 4.04], [8.45, 9.44, 6.63], [9.92, 9.17, 1.04], [2.01, 0.39, 3.75], [6.51, 9.58, 4.64], [9.54, 2.29, 4.54], [9.63, 6.77, 9.56], [2.38, 3.34, 4.05], [3.24, 5.91, 3.31], [0.33, 4.15, 10.16], [10.22, 5.24, 4.49]]}}, "density": {"method": "The volume that VASP's r²SCAN+rVV10 gave after the learned potential's quench.", "known_error": "It was 4% from the measured density (root mean square) in 45 oxide glasses and dense films.", "g_per_cm3": 3.07}, "thermal_conductivity": {"method": "Calculated by the harmonic theory of Allen and Feldman, in r²SCAN+rVV10 without spin, by our plane-wave PAW DFT code. That relaxed the cell's atoms again at its volume, to 0.003 eV/Å, and found its force constants by perturbation theory, at 500 eV and Γ. They were interpolated to 4×4×4 wavevectors, with the long-ranged forces of the Born charges. A mode's diffusivity sums its couplings to the others by the heat flux, and we gave that sum's delta function a Gaussian's standard deviation of 1.7 meV, which is four spacings of the lower half of the modes. The modes have Bose–Einstein statistics, and the structure is frozen at every temperature. Anharmonicity, the long free paths of sound waves, any electrons' heat and a film's interfaces are left out.", "known_error": "It usually reads low, and it failed its check on films. For about 55 bulk oxide glasses at room temperature, it gave a median 0.8 of the measured value, and 0.65 to 1.1 for eight in ten. About a quarter of those were measured as diffusivities, which we multiplied by our own heat capacities. For 19 oxide and nitride films the median was 0.8 too, but that range was 0.5 to 1.6, and it predicted the changes between one laboratory's films no better than assuming none. In–Zn and In–Ga–Zn oxides read 0.45 to 0.75, and no oxide of Hf or Zr could be checked. Other temperatures are nearly unchecked, and the cold values can be much lower still, as Si₃N₄'s was at 100 K.", "cautions": ["Some of these results are doubtful; see the notes after them."], "at_300_k_w_per_m_k": 1.53, "along_x_y_and_z_at_300_k_w_per_m_k": [1.57, 1.32, 1.7], "by_temperature_w_per_m_k": {"100 K": 0.557, "150 K": 0.909, "200 K": 1.18, "250 K": 1.38, "300 K": 1.53, "400 K": 1.72, "500 K": 1.83, "600 K": 1.9}, "notes_on_the_results": {"cautions": ["In this cell, halving or doubling the Gaussian changes the value at 100 K by 13%."]}}, "dielectric_response": {"method": "Perturbation theory in r²SCAN+rVV10 by our DFT code, on a shifted 2×2×2 mesh, with the ions' part from the harmonic modes at Γ. One soft mode can dominate that part in a cell.", "known_error": "These weren't themselves checked against measurements. In 356 oxide cells both constants were a median 2% above those of a method in VASP, whose static constant erred by about 25% against measured oxides. That one was 1.6 to 1.8 times too high for five of nine films with much La or Zr, and only 0.4 to 0.6 of the four highest measured constants, those of Nb₂O₅, SrTa₂O₆, LaLuO₃ and a bismuth borate.", "electronic_dielectric_constant": 3.36, "static_dielectric_constant": 9.33, "mean_born_charges_e": {"Al": 2.66, "N": -2.28, "O": -2.01}}, "run_times": ["r²SCAN+rVV10 relaxation, perturbation theory with a field and Allen–Feldman sums in our DFT code (97 atoms): 396 s on 16 vCPUs (AMD EPYC)."]}